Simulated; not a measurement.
{"formula": "Sc3Au2Ga", "space_group": "P4/mmm", "property": "Mössbauer parameters", "of": {"nucleus": "197Au"}, "method": {"name": "r²SCAN", "program": "dft", "known_error": "Those of linear gold(I) were 11 to 38% too small, and those of square-planar gold(III) up to 1.9 mm/s off, most of all where the measured one is near zero."}, "notes": ["Spin–orbit coupling is left out, which can move the gradients at and beside Au. In our tests it moved some heavy elements' by next to nothing, and Bi's in Bi₂Se₃ by over half.", "The line was fitted to shifts from −1.47 to +2.45 mm/s, so one outside that range may be further off."], "caution": "Some of these results are doubtful; see the notes after them.", "structure": {"cell": {"a": 3.367, "c": 10.145}, "sites": [["Sc", "1a", 0, 0, 0], ["Sc", "2g", 0, 0, 0.3355], ["Au", "2h", 0.5, 0.5, 0.1742], ["Ga", "1d", 0.5, 0.5, 0.5]], "relaxed_in": "r²SCAN", "starting_structure": "a calculated one from the Open Quantum Materials Database"}, "values": {"sites": {"Au": {"isomer_shift_mm_per_s": null, "quadrupole_splitting_mm_per_s": -0.01}}}, "ground_state": {"method": "r²SCAN", "program": "dft", "energy_above_hull_meV_per_atom": 10, "magnetic_order": "none"}, "notes_on_the_results": {"notes": ["The parameters are for atoms at rest. Velocities are for the γ ray of 77.3 keV. The splitting has the sign of eQVzz, for the ground level's tabulated quadrupole moment Q of +547 mb (Stone, IAEA, INDC(NDS)-0833, 2021).", "At Au the isomer shift comes out as +5.61 mm/s.", "At Au, a coarser mesh of k-points changes the quadrupole splitting by 0.01 mm/s.", "So its gradient, in 10²¹ V/m², isn't given as a value: Vzz = −0.066 along c and η = 0.", "By Löwdin's projections in the DFT code, Au's d orbitals hold 9.59 electrons, and dxy + dx²−y² − (dxz + dyz)/2 − dz² is 0.00, with z along the axis of Vzz. These counts move charge from anions to cations, so they compare only between sites with like neighbours, and to about 0.03 electron. A positive imbalance makes Vzz more positive, but uneven p orbitals, which aren't counted, often outweigh it.", "The isomer shift is against a source in Pt, from the density at the nucleus by a straight line that is fitted to the measured shifts of 12 sites. It misses those by nearly a fifth of their range, so the shift isn't given as a value."]}, "run_times": {"this_property": ["r²SCAN single point with electric field gradients (6 atoms, 3,380 k-points): 33 s on 4 vCPUs (Intel Xeon).", "r²SCAN single point with electric field gradients on a coarser k-mesh as a check (6 atoms, 1,568 k-points): 32 s on 4 vCPUs (Intel Xeon).", "r²SCAN single point (6 atoms, 768 k-points): 16 s on 4 vCPUs (AMD EPYC).", "Together these used 5.4 vCPU-minutes."]}}